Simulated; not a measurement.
{"formula": "BaMnO3", "space_group": "P6_3cm", "property": "lattice thermal conductivity", "of": {"temperature_K": 300}, "method": {"name": "the phonons' Boltzmann equation with three-phonon, four-phonon and isotope scattering but none by spins, and wave-like tunnelling between branches, on forces from r²SCAN+U", "program": "The DFT code, phono3py 4.13 and FourPhonon 1.3, with our own scripts for the force constants", "known_error": "In our test of r²SCAN near 300 K on 44 crystals that are bonded in three dimensions, it lay typically 13% above single crystals' measured values and 50% above polycrystals', and one in ten was off by a factor of 2. None of those was a metal or a magnet, or held hydrogen."}, "notes": ["The crystal is taken as perfectly ordered, and any mixing of its elements on one kind of site, as in a solid solution, would usually lower the conductivity, and greatly if their masses differ widely.", "The conductivity is a mean over directions, for the perfect lattice as it is at 0 K, whether or not that survives to this temperature.", "The force constants were fitted to the forces in 48 randomly displaced supercells, with Born charges found by perturbation theory with PBEsol+U, on the crystal as relaxed in that, with a U of 3.9 eV on Mn.", "The strongest bonds set the cubic forces' share, which says little of a loosely held atom.", "The carriers' medians are weighted by the heat that each mode carries, and that of the free path needn't be the product of the other two. These medians follow whichever modes still carry the heat, so more scattering can raise them.", "The carriers' speed along a direction is only its part that way, and the figures that name no direction are of the mean.", "Branches are counted from the lowest at each wavevector.", "The phonons' mesh has 225 wavevectors, and a listed mode's share of the heat is that of all its equivalent wavevectors together. The modes nearest Γ also stand for the longer waves that the mesh misses, so their shares, and those of the lowest frequencies, depend on the mesh.", "Tunnelling between branches is in the conductivity, and is left out of the shares of the heat and of the medians.", "The grains' walls are taken to scatter every phonon. The values by axis within one grain have the bulk crystal's tunnelling.", "An element's sites are numbered in the order in which the structure lists them.", "The heat capacity and the diffusivity too are the vibrations' alone.", "Wavevectors q are in the reciprocal axes of the conventional cell.", "The remaining notes are on the crystal's structure and ground state.", "In our tests on oxides, the gap in r²SCAN with a U missed measured ones by 0.5 eV on average, and was about as often too wide as too narrow.", "r²SCAN+U can choose the wrong magnetic order, or give one to a crystal that really has none."], "structure": {"cell": {"a": 9.906, "c": 4.868}, "sites": [["Ba", "6c", 0.3338, 0, 0], ["Mn", "2a", 0, 0, 0.1895], ["Mn", "4b", "1/3", "2/3", 0.2933], ["O", "6c", 0.1477, 0, 0.4375], ["O", "12d", 0.1856, 0.5188, 0.5448]], "relaxed_in": "r²SCAN+U (U = 1.7 eV on Mn)", "starting_structure": "a measured one from the Crystallography Open Database"}, "values": {"conductivity_W_per_m_K": 13, "conductivity_by_axis_W_per_m_K": {"a": 2.3, "b": 2.3, "c": 33}, "isotopically_pure_conductivity_W_per_m_K": 13, "conductivity_in_100_nm_grains_W_per_m_K": 10, "conductivity_by_axis_within_one_100_nm_grain_W_per_m_K": {"a": 1.9, "b": 1.9, "c": 26}, "frequency_below_which_heat_is_carried_in_100_nm_grains_cm-1": {"50%": 230, "90%": 427}, "percent_of_heat_by_the_lowest_three_branches_in_100_nm_grains": 5, "lattice_thermal_diffusivity_mm2_per_s": 5.4, "isochoric_heat_capacity_MJ_per_m3_K": 2.33, "heat_carriers": {"median_free_path_nm": 31, "median_speed_km_per_s": 6.7, "median_lifetime_ps": 4.2, "percent_of_heat_capacity_that_carries_half_the_heat": 2.6}, "heat_carriers_along_the_best_direction": {"median_speed_km_per_s": 7.4, "median_lifetime_ps": 4.1, "percent_of_heat_capacity_that_carries_half_the_heat": 2.2}, "heat_carriers_along_the_worst_direction": {"median_speed_km_per_s": 1.8, "median_lifetime_ps": 5.8, "percent_of_heat_capacity_that_carries_half_the_heat": 0.45}, "frequency_below_which_heat_is_carried_cm-1": {"50%": 234, "90%": 421}, "percent_of_heat_by_frequency_cm-1": {"0 to 50": 7, "50 to 100": 13, "100 to 150": 1, "150 to 200": 9, "200 to 250": 21, "250 to 300": 21, "300 to 350": 11, "350 to 400": 5, "400 to 450": 5, "450 to 500": 2, "over 500": 4}, "percent_of_heat_by_branch": {"1": 2, "2": 3, "3": 2, "4": 1, "5": 0, "6": 0, "7 to 90": 93}, "modes_that_carry_the_most_heat": [{"branch": 37, "at": "q = (1/5, 0, 4/9)", "equivalent_wavevectors": 12, "frequency_cm-1": 284, "speed_km_per_s": 7.8, "lifetime_ps": 9.2, "percent_of_heat": 2.3}, {"branch": 37, "at": "q = (1/5, 1/5, 4/9)", "equivalent_wavevectors": 12, "frequency_cm-1": 285, "speed_km_per_s": 7.8, "lifetime_ps": 9.1, "percent_of_heat": 2.2}, {"branch": 37, "at": "q = (2/5, 0, 4/9)", "equivalent_wavevectors": 12, "frequency_cm-1": 285, "speed_km_per_s": 7.8, "lifetime_ps": 8.5, "percent_of_heat": 2.1}, {"branch": 38, "at": "q = (2/5, 1/5, 4/9)", "equivalent_wavevectors": 12, "frequency_cm-1": 286, "speed_km_per_s": 7.7, "lifetime_ps": 7.8, "percent_of_heat": 1.8}, {"branch": 38, "at": "q = (2/5, 0, 4/9)", "equivalent_wavevectors": 12, "frequency_cm-1": 286, "speed_km_per_s": 7.7, "lifetime_ps": 6.9, "percent_of_heat": 1.6}, {"branch": 2, "at": "q = (1/5, 0, 0)", "equivalent_wavevectors": 6, "frequency_cm-1": 22, "speed_km_per_s": 2.9, "lifetime_ps": 49, "percent_of_heat": 1.6}, {"branch": 34, "at": "q = (2/5, 1/5, 1/3)", "equivalent_wavevectors": 12, "frequency_cm-1": 223, "speed_km_per_s": 8.5, "lifetime_ps": 5.0, "percent_of_heat": 1.6}, {"branch": 34, "at": "q = (2/5, 0, 1/3)", "equivalent_wavevectors": 12, "frequency_cm-1": 222, "speed_km_per_s": 8.5, "lifetime_ps": 4.9, "percent_of_heat": 1.6}], "heat_capacity_weighted_anharmonic_linewidth_percent_of_frequency": 1.8, "cubic_forces_at_classical_thermal_displacements_percent_of_harmonic": 15, "four_phonon_percent_of_heat_carrying_phonons_scattering": 13, "tunnelling_percent_of_conductivity": 5}, "ground_state": {"method": "r²SCAN+U", "program": "dft", "energy_above_hull_meV_per_atom": 0, "magnetic_order": "antiferromagnetic"}, "notes_on_the_results": {"notes": ["The forces are those of the antiferromagnetic state that was calculated, at 0 K. Its spins then have less symmetry than the crystal, so the fit averages the force constants over their domains, and misses the harmonic forces by 0.6%. Heat that the spins carry is left out, and so is their scattering of phonons. That scattering would lower the lattice's part, above all where the spins are disordered. In our test at 300 K, MnF₂, MnO and MnTe, and NiO and Fe₂O₃ with a U, came out at 0.7 to 1.4 times their measured conductivities, but Cr₂O₃ at 3.4 times.", "The conductivity would be 16% higher without four-phonon scattering, and unchanged in the relaxation-time approximation.", "Tunnelling isn't calculated again for the mean values without four-phonon scattering, with one isotope of each element and in grains, but is held at 0.68 W/(m K).", "By the fitted force constants, the lowest optical mode at Γ is 23 cm⁻¹, moving the atoms mostly along c, with 52% of its kinetic energy on Mn (52% on Mn2) and 47% on O (47% on O2); and the lowest mode of the waves that double the cell, at M, is 23 cm⁻¹, moving the atoms mostly along c, with 41% of its kinetic energy on Mn (37% on Mn2), 36% on O (33% on O2) and 24% on Ba. Under 40 cm⁻¹ the fit can be off by tens of cm⁻¹, and can hide a weak instability.", "A separate calculation of its harmonic spectrum, by frozen waves, found no imaginary mode at its own wavevectors."]}, "run_times": {"this_property": ["Drawing of randomly displaced supercells: 2 s on 4 vCPUs (AMD EPYC).", "r²SCAN+U single point, 52 runs (spin-polarised): from 28 s (90 atoms, 4 k-points) to 1.7 min (150 atoms, 4 k-points) on 16 vCPUs (AMD EPYC), summing to 48 min.", "PBEsol+U single point (30 atoms, 45 k-points, spin-polarised): 60 s on 4 vCPUs (AMD EPYC).", "PBEsol+U single point (30 atoms, 128 k-points, spin-polarised): 37 s on 16 vCPUs (AMD EPYC).", "PBEsol+U relaxation (30 atoms, 45 k-points, spin-polarised, 6 steps): 65 s on 16 vCPUs (AMD EPYC).", "PBEsol+U single point with band energies, 2 runs (30 atoms, 128 k-points, spin-polarised): 33 s (bands at 4 k-points) and 81 s (bands at 68 k-points) on 16 vCPUs (AMD EPYC).", "PBEsol+U DFPT permittivity and Born charges with their ground state (30 atoms, 54 k-points, 96-point k-mesh for the field's response in a reduced basis, spin-polarised): 11 min on 16 vCPUs (AMD EPYC).", "phono3py and FourPhonon, phonon Boltzmann transport with three-phonon scattering and randomly sampled four-phonon processes, after a fit of force constants to given forces (30 atoms, 225 three-phonon q-points): 4.8 min on 16 vCPUs (AMD EPYC).", "Together these used 18 vCPU-hours."]}}